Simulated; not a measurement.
{"formula": "LaFeTh2N5", "space_group": "I4/mcm", "property": "magnetic ground state among collinear orders", "method": {"name": "r²SCAN", "program": "dft", "known_error": "On metals of V to Ni other than oxides and halides in our tests, it told rightly whether a magnet has a net moment or is an antiferromagnet in 82 of 96, made strong magnets' net moments 14% too large on average, and gave moments to 13 of 22 that have no magnetic order. Its competing phases and elements may have used any of our builds. Put on one zero, their energies agreed within 0.13 meV per atom in nine of ten, but about one magnetic run in fifty ended in another state."}, "notes": ["The moments are spins alone, and a site's is that within a sphere whose radius is about 0.4 of its atom's shortest bond.", "A label such as N2 counts that element's sites, in the structure's order.", "The values with spin–orbit coupling rest on a further run, with no atom moved and the spins started along c. All the others leave it out.", "Plain r²SCAN's moments in the antiferromagnetic metals that we tested were about right where the measured ones are large, but 1 to 2 μB too high where those are about 2 μB or less. Plain r²SCAN also gives moments, small or large, to many metals that have no magnetic order."], "caution": "Some of these results are doubtful; see the notes after them.", "values": {"magnetic_order": "antiferromagnetic", "kind_of_order_is_decided_in_this_method": true, "net_moment_μB_per_formula_unit": 0.0, "site_moments_μB": {"Fe": [2.6, -2.6], "N2": [0.11, -0.11, 0.06, -0.06]}, "with_spin_orbit": {"sizes_of_spin_moments_μB": {"Fe": 2.59}}, "without_it_on_the_same_k_points": {"sizes_of_spin_moments_μB": {"Fe": 2.6}}, "list_of_orders": [{"order": "the ground state's order (spins opposed in half of the Fe–Fe pairs at 4.81 Å and all at 5.65 Å)", "energy_meV_per_magnetic_atom": -10.4}, {"order": "spins opposed in all of the Fe–Fe pairs at 4.81 Å and all at 5.65 Å", "energy_meV_per_magnetic_atom": -7.1}, {"order": "spins opposed in half of the Fe–Fe pairs at 4.81 Å and none at 5.65 Å", "energy_meV_per_magnetic_atom": -3.7}, {"order": "spins opposed in half of the Fe–Fe pairs at 4.81 Å and half at 5.65 Å", "energy_meV_per_magnetic_atom": -1.7}, {"order": "parallel spins", "energy_meV_per_magnetic_atom": 0}]}, "structure": {"cell": {"a": 6.818, "c": 11.271}, "sites": [["La", "4a", 0, 0, 0.25], ["Fe", "4b", 0, 0.5, 0.25], ["Th", "8h", 0.1755, 0.6755, 0], ["N", "4c", 0, 0, 0], ["N", "16l", 0.1431, 0.6431, 0.3585]], "relaxed_in": "r²SCAN", "starting_structure": "a calculated one from the Alexandria database"}, "ground_state": {"method": "r²SCAN", "program": "dft", "energy_above_hull_meV_per_atom": 76}, "notes_on_the_results": {"notes": ["By their coarse meshes of k-points, the list's energies can be several meV off.", "Spins are opposed in half of the Fe–Fe pairs at 4.82 Å and in all at 5.64 Å.", "This is the lowest state found from ten collinear starts. The list's distances and energies, per Fe, are from rougher runs with fewer k-points, on the structure relaxed from parallel spins. With the two compared states relaxed and with the full k-points, this state lies 23 meV per Fe below parallel spins. The list leaves out further states, from −1.4 up.", "In its magnetic order, a distortion strains the crystal by up to 0.7% and shifts atoms by up to 0.01 Å, which is averaged out in the structure that is given. Before that averaging, Fe has 4 N (2 at 1.82 and 2 at 1.86 Å)."]}}